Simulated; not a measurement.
{"series": "A molecule breaks one of a surface atom's bonds (the etchant: F₂; the proton's relay: none; the surface: Si₀.₅Ge₀.₅(100)-(2×1), with one H on each dimer atom; the site: 2; the atom's end groups: H; the atom's bonds to the solid: 3; the kind of bond: one to the solid)", "what_changes": "the bond", "about": "These values are gathered from the members' own records, and the series may have further members that aren't given here. A pair of members is compared in the methods that have both. The methods disagree on it if two put it in opposite orders, each by more than any stated margin, and it's otherwise too close to tell if one is within that margin. Signs are counted likewise. A percentage is null where the mean size is within the margin. Agreement between methods doesn't show that they're right.", "quantities": [{"quantity": "the reaction energy, in eV", "methods_and_checks": ["Plane-wave PAW DFT on slabs in VASP 6.6.1, with no zero-point terms. A learned potential proposed the structures, r²SCAN+rVV10 converged them, and any other method is a single point on those. Where 17 saddles from the same search were set against experiments, mostly for small molecules on silicon and metals, r²SCAN+rVV10's energy from the gas was off by 0.38 eV on average (70% of their mean size), and too low in 16. Against seven measured activation energies of eliminations from silanes, halodisilanes and germanes in the gas, r²SCAN+rVV10 with zero-point terms was off by 0.18 eV on average (8%), and missed our mark on the changes between like reactions (0.28 eV off, or about 100% of their mean size). On those molecules ωB97M-V (7%) and CCSD(T) (5%) met our marks. The highest step of one atom's removal didn't predict the measured activation energies of eight whole etches of Si and SiO₂, and missed our mark. Three of those, all by halogens or their atoms, had a stage for which no path to a stable product was found, and the other five were off by 0.8 eV on average (about 80%). These checks, and any counts of repeated searches, are from calculations in our DFT code, another code. The quickest 26 of 28 steps that were searched afresh in both codes had the same sort of outcome, though in one a search found only a part of the path. Their r²SCAN+rVV10 barriers and other energies differed by a mean 0.018 eV (under 2%), and by at most 0.05 eV but for two reaction energies (0.13 and 0.28 eV), whose searches probably found different products. The other 2 weren't compared. RPBE has no dispersion term, so can put a state that dispersion binds, as it does a large adsorbed molecule, far too high. The methods' agreement is therefore also counted without it."], "members": [{"member": "to *Ge (a back bond)", "note": "Its own record lists a doubt. A search for the etchant's first reaction there has a record of its own.", "r²SCAN+rVV10": -6.31, "HSE06-D3(BJ)": -6.08, "rev-vdW-DF2": -5.98, "RPBE": -5.44}, {"member": "to *Si (a back bond)", "note": "Its own record lists a doubt. A search for the etchant's first reaction there has a record of its own.", "r²SCAN+rVV10": -7.07, "HSE06-D3(BJ)": -6.83, "rev-vdW-DF2": -6.71, "RPBE": -6.18}], "agreement": {"margin": 0.03, "all methods but RPBE": {"on_each_member's_sign": {"agree": 2, "disagree": 0}, "on_each_pair's_order": {"agree": 1, "disagree": 0}}, "all methods": {"on_each_member's_sign": {"agree": 2, "disagree": 0}, "on_each_pair's_order": {"agree": 1, "disagree": 0}}, "HSE06-D3(BJ) against r²SCAN+rVV10": {"on_each_member's_sign": {"agree": 2, "disagree": 0}, "on_each_pair's_order": {"agree": 1, "disagree": 0}, "mean_difference": 0.235, "mean_absolute_difference_as_percent_of_the_mean_size": 3.5, "mean_absolute_difference_in_changes_between_members_as_percent_of_their_mean_size": 1.3}, "rev-vdW-DF2 against r²SCAN+rVV10": {"on_each_member's_sign": {"agree": 2, "disagree": 0}, "on_each_pair's_order": {"agree": 1, "disagree": 0}, "mean_difference": 0.345, "mean_absolute_difference_as_percent_of_the_mean_size": 5.2, "mean_absolute_difference_in_changes_between_members_as_percent_of_their_mean_size": 3.9}, "RPBE against r²SCAN+rVV10": {"on_each_member's_sign": {"agree": 2, "disagree": 0}, "on_each_pair's_order": {"agree": 1, "disagree": 0}, "mean_difference": 0.88, "mean_absolute_difference_as_percent_of_the_mean_size": 13.2, "mean_absolute_difference_in_changes_between_members_as_percent_of_their_mean_size": 2.6}}}]}